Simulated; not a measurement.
{"series": "Impurities in place of the oxide's cation at interface 1, in a stack of amorphous HfO₂ between Ti₃AlC(001) electrodes, by the element", "what_changes": "the element", "about": "These values are gathered from the members' own records, and the series may have further members that aren't given here. A pair of members is compared in the methods that have both. The methods disagree on it if two put it in opposite orders, each by more than any stated margin, and it's otherwise too close to tell if one is within that margin. Signs are counted likewise. A percentage is null where the mean size is within the margin. Agreement between methods doesn't show that they're right.", "quantities": [{"quantity": "the formation energy at the electrode's Fermi level, with atoms from their elements, in eV", "methods_and_checks": ["Plane-wave PAW DFT, with waves that fade out about a cutoff of 510 eV and end at 561, a shifted 2×2×1 k-mesh and 0.2 eV of Gaussian smearing, extrapolated to none. The meta-GGA r²SCAN relaxed all the atoms, and so did the screened hybrid HSE06 for a defect that was put over 3.5 Å into the oxide. The other values, with the meta-GGA LAK's and the GGA PBEsol's, are single points on r²SCAN's structures. Each functional's last run had a search for lower electronic states, and a free spin unless a note says otherwise. A hybrid gives the oxide the widest gap of these, and is the least suited to the metal. Against 10 measured barriers for electrons, in stacks with stoichiometric interfaces, HSE06 was 1.34 eV off on average (42% of their size), mostly too low. That failed our check, as it did no better between like cases than predicting no change. Against 8 measured barriers for electrons, in stacks with oxidised interfaces, HSE06 was 0.80 eV off on average (25% of their size), mostly too low. That failed our check, as it did no better between like cases than predicting no change. A defect's shift of the barrier had the measured sign in 9 of 9 cases in HSE06, as a median over sites, though 7 of those medians were under 0.1 eV. No formation energy or size of a shift was checked. The cell is neutral, so any charge on the defect comes from the electrodes, whose Fermi level sets it. Every value is for this cell's 7.2 × 10¹³ defects per cm², with no correction to a lone defect. Inside the oxide that density favours smaller charges, lowers a positive defect's levels and raises a negative one's. No value has vibrations or temperature. The site lies 2.6 Å from the electrode's outer plane at interface 1, where Hf170 had five O and one Al."], "members": [{"member": "Al", "note": "In r²SCAN the bonding also changed over 5 Å from the defect (Hf116–O159 and O159–Hf228), which is particular to this model, and the bands' shifts include that dipole. Atoms there moved by up to 0.9 Å, so in another cell the energy could differ by half an eV or more. The barrier's shift is this form's, and not the defect's in general. In r²SCAN another form, in which no atom has left its site, is 0.19 eV higher, and at this cell's density shifts it by −0.05 eV instead of −0.20. In r²SCAN and PBEsol the oxide's inner atoms hold a little charge at the Fermi level, in the tails of the electrode's states or in states of their own. With a free spin HSE06 makes a false magnet of this electrode (0.10 μB on its average atom), so its values here have no spin. In LAK the spins of far atoms differ from the clean stack's, which adds noise to that energy.", "HSE06": 1.07, "LAK": 1.28, "r²SCAN": 1.26, "PBEsol": 1.3}, {"member": "La", "note": "In r²SCAN and PBEsol the oxide's inner atoms hold a little charge at the Fermi level, in the tails of the electrode's states or in states of their own. With a free spin HSE06 makes a false magnet of this electrode (0.10 μB on its average atom), so its values here have no spin.", "HSE06": -0.84, "LAK": -0.6, "r²SCAN": -0.8, "PBEsol": -0.94}, {"member": "Si", "note": "The barrier's shift is this form's, and not the defect's in general. In r²SCAN another form, in which no atom has left its site, is 0.42 eV higher, and at this cell's density shifts it by +0.03 eV instead of −0.25. In r²SCAN and PBEsol the oxide's inner atoms hold a little charge at the Fermi level, in the tails of the electrode's states or in states of their own. With a free spin HSE06 makes a false magnet of this electrode (0.10 μB on its average atom), so its values here have no spin. In LAK the spins of far atoms differ from the clean stack's, which adds noise to that energy.", "HSE06": 3.46, "LAK": 3.83, "r²SCAN": 3.63, "PBEsol": 3.3}, {"member": "Ti", "note": "In r²SCAN the bonding also changed over 5 Å from the defect (Hf130–O248), which is particular to this model, and the bands' shifts include that dipole. In r²SCAN and PBEsol the oxide's inner atoms hold a little charge at the Fermi level, in the tails of the electrode's states or in states of their own. With a free spin HSE06 makes a false magnet of this electrode (0.10 μB on its average atom), which its values here include. In HSE06 and LAK the spins of far atoms differ from the clean stack's, which adds noise to that energy.", "HSE06": 0.44, "LAK": 0.59, "r²SCAN": 0.72, "PBEsol": 0.84}], "agreement": {"margin": 0.05, "all methods": {"on_each_member's_sign": {"agree": 4, "disagree": 0}, "on_each_pair's_order": {"agree": 6, "disagree": 0}}, "LAK against HSE06": {"on_each_member's_sign": {"agree": 4, "disagree": 0}, "on_each_pair's_order": {"agree": 6, "disagree": 0}, "mean_difference": 0.242, "mean_absolute_difference_as_percent_of_the_mean_size": 16.7, "mean_absolute_difference_in_changes_between_members_as_percent_of_their_mean_size": 5.1}, "r²SCAN against HSE06": {"on_each_member's_sign": {"agree": 4, "disagree": 0}, "on_each_pair's_order": {"agree": 6, "disagree": 0}, "mean_difference": 0.17, "mean_absolute_difference_as_percent_of_the_mean_size": 11.7, "mean_absolute_difference_in_changes_between_members_as_percent_of_their_mean_size": 5.5}, "PBEsol against HSE06": {"on_each_member's_sign": {"agree": 4, "disagree": 0}, "on_each_pair's_order": {"agree": 6, "disagree": 0}, "mean_difference": 0.0925, "mean_absolute_difference_as_percent_of_the_mean_size": 15.3, "mean_absolute_difference_in_changes_between_members_as_percent_of_their_mean_size": 14.9}}}, {"quantity": "the shift of the electron barrier at the nearer interface, in eV", "methods_and_checks": ["Plane-wave PAW DFT, with waves that fade out about a cutoff of 510 eV and end at 561, a shifted 2×2×1 k-mesh and 0.2 eV of Gaussian smearing, extrapolated to none. The meta-GGA r²SCAN relaxed all the atoms, and so did the screened hybrid HSE06 for a defect that was put over 3.5 Å into the oxide. The other values, with the meta-GGA LAK's and the GGA PBEsol's, are single points on r²SCAN's structures. Each functional's last run had a search for lower electronic states, and a free spin unless a note says otherwise. A hybrid gives the oxide the widest gap of these, and is the least suited to the metal. Against 10 measured barriers for electrons, in stacks with stoichiometric interfaces, HSE06 was 1.34 eV off on average (42% of their size), mostly too low. That failed our check, as it did no better between like cases than predicting no change. Against 8 measured barriers for electrons, in stacks with oxidised interfaces, HSE06 was 0.80 eV off on average (25% of their size), mostly too low. That failed our check, as it did no better between like cases than predicting no change. A defect's shift of the barrier had the measured sign in 9 of 9 cases in HSE06, as a median over sites, though 7 of those medians were under 0.1 eV. No formation energy or size of a shift was checked. The cell is neutral, so any charge on the defect comes from the electrodes, whose Fermi level sets it. Every value is for this cell's 7.2 × 10¹³ defects per cm², with no correction to a lone defect. Inside the oxide that density favours smaller charges, lowers a positive defect's levels and raises a negative one's. No value has vibrations or temperature. The site lies 2.6 Å from the electrode's outer plane at interface 1, where Hf170 had five O and one Al."], "members": [{"member": "Al", "note": "In r²SCAN the bonding also changed over 5 Å from the defect (Hf116–O159 and O159–Hf228), which is particular to this model, and the bands' shifts include that dipole. Atoms there moved by up to 0.9 Å, so in another cell the energy could differ by half an eV or more. The barrier's shift is this form's, and not the defect's in general. In r²SCAN another form, in which no atom has left its site, is 0.19 eV higher, and at this cell's density shifts it by −0.05 eV instead of −0.20. In r²SCAN and PBEsol the oxide's inner atoms hold a little charge at the Fermi level, in the tails of the electrode's states or in states of their own. With a free spin HSE06 makes a false magnet of this electrode (0.10 μB on its average atom), so its values here have no spin. In LAK the spins of far atoms differ from the clean stack's, which adds noise to that energy.", "HSE06": -0.23, "LAK": -0.19, "r²SCAN": -0.2, "PBEsol": -0.16}, {"member": "La", "note": "In r²SCAN and PBEsol the oxide's inner atoms hold a little charge at the Fermi level, in the tails of the electrode's states or in states of their own. With a free spin HSE06 makes a false magnet of this electrode (0.10 μB on its average atom), so its values here have no spin.", "HSE06": 0.13, "LAK": 0.11, "r²SCAN": 0.11, "PBEsol": 0.1}, {"member": "Si", "note": "The barrier's shift is this form's, and not the defect's in general. In r²SCAN another form, in which no atom has left its site, is 0.42 eV higher, and at this cell's density shifts it by +0.03 eV instead of −0.25. In r²SCAN and PBEsol the oxide's inner atoms hold a little charge at the Fermi level, in the tails of the electrode's states or in states of their own. With a free spin HSE06 makes a false magnet of this electrode (0.10 μB on its average atom), so its values here have no spin. In LAK the spins of far atoms differ from the clean stack's, which adds noise to that energy.", "HSE06": -0.3, "LAK": -0.25, "r²SCAN": -0.25, "PBEsol": -0.2}, {"member": "Ti", "note": "In r²SCAN the bonding also changed over 5 Å from the defect (Hf130–O248), which is particular to this model, and the bands' shifts include that dipole. In r²SCAN and PBEsol the oxide's inner atoms hold a little charge at the Fermi level, in the tails of the electrode's states or in states of their own. With a free spin HSE06 makes a false magnet of this electrode (0.10 μB on its average atom), which its values here include. In HSE06 and LAK the spins of far atoms differ from the clean stack's, which adds noise to that energy.", "HSE06": 0.21, "LAK": 0.16, "r²SCAN": 0.17, "PBEsol": 0.15}], "agreement": {"margin": 0.02, "all methods": {"on_each_member's_sign": {"agree": 4, "disagree": 0}, "on_each_pair's_order": {"agree": 6, "disagree": 0}}, "LAK against HSE06": {"on_each_member's_sign": {"agree": 4, "disagree": 0}, "on_each_pair's_order": {"agree": 6, "disagree": 0}, "mean_difference": 0.005, "mean_absolute_difference_as_percent_of_the_mean_size": 18.4, "mean_absolute_difference_in_changes_between_members_as_percent_of_their_mean_size": 19.0}, "r²SCAN against HSE06": {"on_each_member's_sign": {"agree": 4, "disagree": 0}, "on_each_pair's_order": {"agree": 6, "disagree": 0}, "mean_difference": 0.005, "mean_absolute_difference_as_percent_of_the_mean_size": 16.1, "mean_absolute_difference_in_changes_between_members_as_percent_of_their_mean_size": 16.9}, "PBEsol against HSE06": {"on_each_member's_sign": {"agree": 4, "disagree": 0}, "on_each_pair's_order": {"agree": 6, "disagree": 0}, "mean_difference": 0.02, "mean_absolute_difference_as_percent_of_the_mean_size": 29.9, "mean_absolute_difference_in_changes_between_members_as_percent_of_their_mean_size": 30.7}}}]}